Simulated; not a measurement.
{"formula": "Y2Pt6Ge", "space_group": "P-3m1", "property": "relaxed structure and formation energy", "method": {"name": "r²SCAN", "program": "our DFT code", "known_error": "On alloys and other crystals with few anions or none in our tests, it missed measured formation enthalpies by 0.05 eV per atom and volumes by 1.5% on average. Its competing phases and elements may have used any of our builds. Put on one zero, their energies agreed within 0.13 meV per atom in nine of ten, but about one magnetic run in fifty ended in another state."}, "notes": ["A learned potential took the relaxation's first steps, and DFT finished it. No distortion of lower symmetry was looked for, except any that an order of spins or orbitals brings, so the crystal may be unstable against one.", "The values with spin–orbit coupling rest on a further run, with no atom moved. All the others leave it out. In our tests on six compounds, our DFT code and VASP differed by 0.01 eV per atom on average in the coupling's effect on the formation energy.", "The hull is built from a list of measured and predicted phases of these elements, in the same method. Most of those were relaxed by a learned potential and then loosely by DFT, which in a few left the potential's cell as it was.", "In our tests the cohesive energies of 22 transition metals missed by 0.4 eV per atom on average, and a compound carries its elements' errors in proportion.", "The states at the Fermi level are averaged over about 0.1 eV.", "The formation energy is relative to hcp Y (ferromagnetic in r²SCAN, unlike the real metal; the moments lower that metal by about 40 meV per Y atom), fcc Pt and diamond Ge."], "structure": {"cell": {"a": 5.613, "c": 5.905}, "sites": [["Y", "2d", "1/3", "2/3", 0.1526], ["Pt", "6i", 0.1727, 0.8273, 0.6927], ["Ge", "1a", 0, 0, 0]], "relaxed_in": "r²SCAN", "before_relaxation": {"source": "a guess, made by putting other elements into another crystal's structure, and relaxing or resizing it with learned potentials", "space_group": "P-3m1", "cell": {"a": 5.692, "c": 5.763}, "sites": [["Y", "2d", "1/3", "2/3", 0.1686], ["Pt", "6i", 0.1737, 0.8263, 0.6961], ["Ge", "1a", 0, 0, 0]]}}, "values": {"formation_energy_eV_per_atom": -1.042, "energy_above_hull_meV_per_atom": 0, "cohesive_energy_eV_per_atom": 6.18, "band_gap_eV": 0.0, "states_at_fermi_level_per_eV_per_atom": 0.34, "unenhanced_sommerfeld_coefficient_mJ_per_K2_per_mol_of_atoms": 0.79, "density_g_per_cm3": 14.64, "volume_Å3_per_atom": 17.9, "magnetic_order": "none", "formation_energy_with_spin_orbit_eV_per_atom": -1.003, "band_gap_with_spin_orbit_eV": 0.0, "states_at_fermi_level_with_spin_orbit_per_eV_per_atom": 0.34, "dimensions_of_bonding": 3, "is_polar": false, "nearest_neighbours_Å": {"Pt–Ge": 2.47, "Y–Pt": 2.95}, "neighbours": {"Y": "12 Pt (6 at 2.95, 3 at 3.13 and 3 at 3.55 Å) and 3 Ge at 3.36 Å", "Pt": "1 Ge at 2.47 Å, 6 Pt (2 at 2.71, 2 at 2.83 and 2 at 2.91 Å) and 4 Y (2 at 2.95, 1 at 3.13 and 1 at 3.55 Å)", "Ge": "6 Pt at 2.47 Å and 6 Y at 3.36 Å [distorted icosahedron]"}, "shortest_distances_of_other_pairs_Å": {"Y–Y": 3.71}, "lowest_mixture_of_other_formulas": [{"formula": "Y3Pt7Ge2", "space_group": "Cmmm", "share_of_atoms": 0.444, "formation_energy_eV_per_atom": -1.098, "structure_is_by_analogy": true}, {"formula": "YPt3", "space_group": "Pm-3m", "share_of_atoms": 0.296, "formation_energy_eV_per_atom": -1.057, "structure_is_from": "the Materials Project"}, {"formula": "YPt5Ge", "space_group": "P4/mmm", "share_of_atoms": 0.259, "formation_energy_eV_per_atom": -0.842, "structure_is_by_analogy": true}], "energy_above_that_mixture_meV_per_atom": -22}, "notes_on_the_results": {"notes": ["Another structure of this formula, one from Alexandria in space group C2/m, lies 8 meV per atom above the crystal.", "The relaxed crystal is itself among the listed phases, one built by analogy with a form of Ce₂Pt₆Ge.", "No lower state came from starting with parallel spins."]}, "run_times": {"relaxation_and_ground_state": ["The learned potential PET-MAD, first guess at the structure, which DFT may not use (9 atoms): 11 s on 4 vCPUs (Intel Xeon).", "Our DFT code, r²SCAN single point, 5 runs (9 atoms): from 9 s (243 k-points, light settings) to 20 s (675 k-points) on 4 vCPUs (AMD EPYC), summing to 67 s.", "Our DFT code, r²SCAN relaxation (9 atoms, 336 k-points, 5 steps): 10 s on 16 vCPUs (AMD EPYC).", "Our DFT code, r²SCAN single point with band energies (9 atoms, 336 k-points, bands at 189 k-points): 8 s on 16 vCPUs (AMD EPYC).", "Our DFT code, r²SCAN single point with density of states (9 atoms, 5×5×5 k-mesh, 10×10×10 k-mesh for the density of states): 18 s on 4 vCPUs (AMD EPYC).", "Our DFT code, r²SCAN+SOC single point with density of states (9 atoms, 5×5×5 k-mesh, 10×10×10 k-mesh for the density of states): 21 s on 16 vCPUs (AMD EPYC).", "Together these used 17 vCPU-minutes."]}}